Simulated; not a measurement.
{"pair": "S–Ge", "atomic_numbers": [16, 32], "series": ["Short-range repulsion between S and another atom", "Short-range repulsion between Ge and another atom"], "about": "The energy of two neutral atoms as they're pushed together, over that of the separate atoms in the same method. It sets how an ion scatters and slows in plasma etching, sputtering and implantation. Each value is that of the lowest electronic state found with the nuclei at rest. A real collision can be too fast to stay in that state, and can eject electrons, and in a solid the neighbours change the last few eV.", "method": "All-electron calculations in PySCF, spin-unrestricted, with scalar relativity (spin-free X2C), Gaussian nuclei, density fitting and no spin–orbit coupling. The basis is Dyall's uncontracted all-electron triple-zeta one, to which we added even-tempered diffuse functions, and d and f functions in its gaps. It has no counterpoise correction. Of the functionals, r²SCAN is the main one, and only ωB97M-V has a term for dispersion.", "search": "At each distance r²SCAN searched the spins and the numbers of filled σ, π, δ and φ orbitals, in the like double-zeta basis, with real orbitals and the symmetry C2v. It moved one electron at a time, tried the neighbouring distances' configurations and orbitals, and tried opposite spins on the two atoms. The other methods ranked up to twelve of its configurations within 2 eV of its lowest, in that basis. Its own lowest few and each of theirs were then run in the triple-zeta basis, where each method gives its lowest. They all start from r²SCAN's orbitals, so they can miss a state that it puts higher or lacks, as where Hartree–Fock would part the two spins further, or slide into another of the same symmetry. No solution's stability was tested, so one may be a saddle point, and too high. For each free atom, up to eight within 2 eV were run in every method. A d-block atom was also run from every high-spin filling of its s and d orbitals, and of their hybrids. Under about 100 eV, Hartree–Fock then made a like search of its own for the pair, and gives the lower of its two results. MP2 and CCSD(T) weren't run on that search's states.", "correlated_methods": "CCSD(T) is unrestricted MP2 in the triple-zeta basis, plus the difference between CCSD(T) and MP2 in the double-zeta one, without its highest empty orbitals. For the pair it's the lowest over the configurations that are lowest in r²SCAN, ωB97M-V or MP2. A run with an amplitude over 0.6 has broken down, and isn't counted, for the pair or for an atom. CCSD(T) also needs the same Hartree–Fock determinant in both bases. So under 100 eV it isn't given where a jump in the difference between their MP2 correlation energies suggests otherwise, as at about 0.2% of points. MP2 and CCSD(T) correlate the outer 36 of the 48 electrons, and are given only at distances where a gap still lies between those and the rest. In MP2 tests of four heavy pairs that freeze shallow shells, that raised the repulsion by up to 4% at 20 to 110 eV, and by up to 16% at a few eV.", "formulas": "ZBL, Kr–C and Molière aren't calculations of this pair. They're the general screened Coulomb formulas that simulators of sputtering and implantation use, with the last two on Firsov's screening length, as in SDTrimSP's manual (Mutzke et al., report IPP 2019-02).", "numerical_checks": "A sample of 89 pairs was searched again, about twice as widely. Atoms with open d shells are the hardest to search, and there is one such atom in 39 of those pairs, and two in 14. Of the sample's 1845 distances, the second search was over 0.05 eV lower at 5 (at worst by 0.08 eV, for Mg–La at 2.2 Å, or 4% of its energy of 2.11 eV), and the first at 4 (at worst by 0.12 eV, for Br–Zr at 2 Å, or 7.1% of its energy of -1.67 eV). At 24 test geometries of 12 pairs, a much finer grid, exact integrals on the same density, and dropping fewer nearly dependent functions each moved r²SCAN's repulsion by at most 0.004 eV, and at most 0.7%.", "lab_check": "This sort of pair hasn't been checked against measurements, which we have only for pairs of noble gases. Pairs of noble gases missed our check against 26 curves of 14 pairs, which were fitted to the scattering of fast beams between 1954 and 1974, and mostly come from one review (Leonas, Sov. Phys. Usp. 15, 266 (1973)). At the middles of those curves, from 0.4 to 78 eV, r²SCAN's closest approach is off by a mean 5.4% (the mark was 5%, the signed mean is +3.7% and the worst 13%), CCSD(T)'s by 5.4% and the ZBL formula's by 9.7%. In its changes between pairs, of a mean 0.61 Å, r²SCAN is off by 21% (the mark was a third), with the right sign in 219 of the 222 over 0.1 Å.", "free_atoms_in_r²SCAN": {"S": {"spin": 2, "highest_filled_level_eV": -6.39}, "Ge": {"spin": 2, "highest_filled_level_eV": -4.69}}, "energies_eV": [{"distance_Å": 0.2, "r²SCAN": 9647.4, "LDA": 9628.8, "PBE0": 9643.6, "ωB97M-V": 9648.2, "Hartree–Fock": 9656.0, "MP2": 9650.3, "CCSD(T)": 9650.5, "ZBL": 9442.6, "Kr–C": 9502.6, "Molière": 9204.8}, {"distance_Å": 0.25, "r²SCAN": 5992.5, "LDA": 5976.6, "PBE0": 5990.2, "ωB97M-V": 5993.9, "Hartree–Fock": 6003.4, "MP2": 5995.9, "CCSD(T)": 5996.2, "ZBL": 5855.6, "Kr–C": 5962.0, "Molière": 5883.4}, {"distance_Å": 0.3, "r²SCAN": 3869.2, "LDA": 3856.3, "PBE0": 3867.4, "ωB97M-V": 3870.5, "Hartree–Fock": 3877.0, "MP2": 3871.0, "CCSD(T)": 3871.3, "ZBL": 3841.0, "Kr–C": 3957.3, "Molière": 4014.0}, {"distance_Å": 0.35, "r²SCAN": 2613.4, "LDA": 2603.1, "PBE0": 2611.9, "ωB97M-V": 2614.8, "Hartree–Fock": 2619.0, "MP2": 2614.7, "CCSD(T)": 2614.8, "ZBL": 2626.6, "Kr–C": 2733.2, "Molière": 2867.1}, {"distance_Å": 0.4, "r²SCAN": 1843.9, "LDA": 1835.0, "PBE0": 1842.6, "ωB97M-V": 1845.0, "Hartree–Fock": 1848.5, "MP2": 1844.8, "CCSD(T)": 1844.8, "ZBL": 1855.6, "Kr–C": 1945.3, "Molière": 2116.6}, {"distance_Å": 0.45, "r²SCAN": 1350.8, "LDA": 1342.9, "PBE0": 1349.8, "ωB97M-V": 1351.9, "Hartree–Fock": 1355.7, "MP2": 1351.8, "CCSD(T)": 1352.0, "ZBL": 1345.7, "Kr–C": 1418.0, "Molière": 1600.7}, {"distance_Å": 0.5, "r²SCAN": 1011.3, "LDA": 1004.2, "PBE0": 1010.9, "ωB97M-V": 1012.6, "Hartree–Fock": 1017.7, "MP2": 1012.6, "CCSD(T)": 1013.2, "ZBL": 997.2, "Kr–C": 1054.2, "Molière": 1232.6}, {"distance_Å": 0.6, "r²SCAN": 559.4, "LDA": 554.6, "PBE0": 559.4, "ωB97M-V": 560.4, "Hartree–Fock": 563.6, "MP2": 559.7, "CCSD(T)": 560.2, "ZBL": 576.4, "Kr–C": 611.2, "Molière": 759.5}, {"distance_Å": 0.7, "r²SCAN": 316.7, "LDA": 312.9, "PBE0": 316.8, "ωB97M-V": 317.3, "Hartree–Fock": 320.0, "MP2": 316.3, "CCSD(T)": 316.8, "ZBL": 350.9, "Kr–C": 372.5, "Molière": 484.6}, {"distance_Å": 0.8, "r²SCAN": 190.5, "LDA": 187.4, "PBE0": 190.7, "ωB97M-V": 190.9, "Hartree–Fock": 193.6, "MP2": 190.1, "CCSD(T)": 190.6, "ZBL": 222.0, "Kr–C": 236.0, "Molière": 316.5}, {"distance_Å": 0.9, "r²SCAN": 120.3, "LDA": 117.7, "PBE0": 120.6, "ωB97M-V": 120.7, "Hartree–Fock": 123.6, "MP2": 120.0, "CCSD(T)": 120.6, "ZBL": 144.7, "Kr–C": 154.0, "Molière": 210.2}, {"distance_Å": 1.0, "r²SCAN": 77.78, "LDA": 75.49, "PBE0": 78.06, "ωB97M-V": 78.09, "Hartree–Fock": 81.08, "MP2": 77.56, "CCSD(T)": 78.12, "ZBL": 96.57, "Kr–C": 102.8, "Molière": 141.5}, {"distance_Å": 1.1, "r²SCAN": 49.88, "LDA": 47.8, "PBE0": 50.12, "ωB97M-V": 50.1, "Hartree–Fock": 53.18, "MP2": 49.67, "CCSD(T)": 50.26, "ZBL": 65.78, "Kr–C": 69.94, "Molière": 96.19}, {"distance_Å": 1.2, "r²SCAN": 30.73, "LDA": 28.84, "PBE0": 30.95, "ωB97M-V": 30.87, "Hartree–Fock": 33.94, "MP2": 30.53, "CCSD(T)": 31.11, "ZBL": 45.6, "Kr–C": 48.25, "Molière": 65.95}, {"distance_Å": 1.3, "r²SCAN": 17.51, "LDA": 15.8, "PBE0": 17.7, "ωB97M-V": 17.6, "Hartree–Fock": 20.54, "MP2": 17.31, "CCSD(T)": 17.85, "ZBL": 32.11, "Kr–C": 33.66, "Molière": 45.53}, {"distance_Å": 1.4, "r²SCAN": 8.523, "LDA": 6.993, "PBE0": 8.7, "ωB97M-V": 8.584, "Hartree–Fock": 11.36, "MP2": 8.352, "CCSD(T)": 8.835, "ZBL": 22.94, "Kr–C": 23.7, "Molière": 31.62}, {"distance_Å": 1.5, "r²SCAN": 2.573, "LDA": 1.19, "PBE0": 2.741, "ωB97M-V": 2.619, "Hartree–Fock": 5.254, "MP2": 2.439, "CCSD(T)": 2.86, "ZBL": 16.61, "Kr–C": 16.81, "Molière": 22.08}, {"distance_Å": 1.6, "r²SCAN": -1.242, "LDA": -2.513, "PBE0": -1.082, "ωB97M-V": -1.2, "Hartree–Fock": 1.327, "MP2": -1.339, "CCSD(T)": -0.972, "ZBL": 12.17, "Kr–C": 11.99, "Molière": 15.48}, {"distance_Å": 1.8, "r²SCAN": -4.914, "LDA": -6.054, "PBE0": -4.759, "ωB97M-V": -4.849, "Hartree–Fock": -2.425, "MP2": -4.945, "CCSD(T)": -4.664, "ZBL": 6.753, "Kr–C": 6.193, "Molière": 7.699}], "closest_approach": {"about": "The turning point of a head-on collision with that energy in the centre-of-mass frame, by interpolating each method's energies.", "values": [{"energy_eV": 1, "distance_Å": {"r²SCAN": 1.535, "LDA": 1.504, "PBE0": 1.539, "ωB97M-V": 1.537, "Hartree–Fock": 1.611, "MP2": 1.533, "CCSD(T)": 1.542, "ZBL": 2.547, "Kr–C": 2.373, "Molière": 2.403}, "formulas'_errors_in_%_of_r²SCAN's_distance": {"ZBL": 65.9, "Kr–C": 54.6, "Molière": 56.5}, "of_the_methods_but_Hartree–Fock": {"spread_in_%_of_r²SCAN's_distance": 2.5, "against_ZBL": "all stop the atoms closer together"}}, {"energy_eV": 3, "distance_Å": {"r²SCAN": 1.491, "LDA": 1.464, "PBE0": 1.495, "ωB97M-V": 1.492, "Hartree–Fock": 1.551, "MP2": 1.488, "CCSD(T)": 1.497, "ZBL": 2.099, "Kr–C": 2.025, "Molière": 2.076}, "formulas'_errors_in_%_of_r²SCAN's_distance": {"ZBL": 40.8, "Kr–C": 35.8, "Molière": 39.2}, "of_the_methods_but_Hartree–Fock": {"spread_in_%_of_r²SCAN's_distance": 2.2, "against_ZBL": "all stop the atoms closer together"}}, {"energy_eV": 10, "distance_Å": {"r²SCAN": 1.38, "LDA": 1.361, "PBE0": 1.383, "ωB97M-V": 1.381, "Hartree–Fock": 1.419, "MP2": 1.378, "CCSD(T)": 1.385, "ZBL": 1.665, "Kr–C": 1.654, "Molière": 1.725}, "formulas'_errors_in_%_of_r²SCAN's_distance": {"ZBL": 20.6, "Kr–C": 19.8, "Molière": 24.9}, "of_the_methods_but_Hartree–Fock": {"spread_in_%_of_r²SCAN's_distance": 1.7, "against_ZBL": "all stop the atoms closer together"}}, {"energy_eV": 30, "distance_Å": {"r²SCAN": 1.205, "LDA": 1.193, "PBE0": 1.206, "ωB97M-V": 1.206, "Hartree–Fock": 1.226, "MP2": 1.203, "CCSD(T)": 1.207, "ZBL": 1.32, "Kr–C": 1.333, "Molière": 1.415}, "formulas'_errors_in_%_of_r²SCAN's_distance": {"ZBL": 9.6, "Kr–C": 10.6, "Molière": 17.4}, "of_the_methods_but_Hartree–Fock": {"spread_in_%_of_r²SCAN's_distance": 1.2, "against_ZBL": "all stop the atoms closer together"}}, {"energy_eV": 100, "distance_Å": {"r²SCAN": 0.942, "LDA": 0.937, "PBE0": 0.943, "ωB97M-V": 0.943, "Hartree–Fock": 0.95, "MP2": 0.942, "CCSD(T)": 0.943, "ZBL": 0.991, "Kr–C": 1.007, "Molière": 1.09}, "formulas'_errors_in_%_of_r²SCAN's_distance": {"ZBL": 5.2, "Kr–C": 6.9, "Molière": 15.7}, "of_the_methods_but_Hartree–Fock": {"spread_in_%_of_r²SCAN's_distance": 0.7, "against_ZBL": "all stop the atoms closer together"}}, {"energy_eV": 300, "distance_Å": {"r²SCAN": 0.71, "LDA": 0.708, "PBE0": 0.71, "ωB97M-V": 0.711, "Hartree–Fock": 0.712, "MP2": 0.71, "CCSD(T)": 0.71, "ZBL": 0.733, "Kr–C": 0.747, "Molière": 0.813}, "formulas'_errors_in_%_of_r²SCAN's_distance": {"ZBL": 3.3, "Kr–C": 5.1, "Molière": 14.5}, "of_the_methods_but_Hartree–Fock": {"spread_in_%_of_r²SCAN's_distance": 0.4, "against_ZBL": "all stop the atoms closer together"}}, {"energy_eV": 1000, "distance_Å": {"r²SCAN": 0.502, "LDA": 0.501, "PBE0": 0.502, "ωB97M-V": 0.502, "Hartree–Fock": 0.503, "MP2": 0.502, "CCSD(T)": 0.502, "ZBL": 0.4995, "Kr–C": 0.509, "Molière": 0.542}, "formulas'_errors_in_%_of_r²SCAN's_distance": {"ZBL": -0.5, "Kr–C": 1.5, "Molière": 8.0}, "of_the_methods_but_Hartree–Fock": {"spread_in_%_of_r²SCAN's_distance": 0.3, "against_ZBL": "all stop the atoms farther apart"}}, {"energy_eV": 3000, "distance_Å": {"r²SCAN": 0.3318, "LDA": 0.3313, "PBE0": 0.3317, "ωB97M-V": 0.3318, "Hartree–Fock": 0.332, "MP2": 0.3318, "CCSD(T)": 0.3318, "ZBL": 0.332, "Kr–C": 0.337, "Molière": 0.3429}, "formulas'_errors_in_%_of_r²SCAN's_distance": {"ZBL": 0.1, "Kr–C": 1.6, "Molière": 3.4}, "of_the_methods_but_Hartree–Fock": {"spread_in_%_of_r²SCAN's_distance": 0.2, "against_ZBL": "all stop the atoms closer together"}}]}, "momentum_transfer_cross_section": {"about": "The classical scattering integral of 1 − cos θ over the impact area, at that energy in the centre-of-mass frame, by our own quadrature. A calculated curve counts only where it's positive, so the pair's attraction is left out. The nuclear stopping is the energy that the moving atom loses to one at rest, integrated over the impact area, and so is that area times half its loss in a head-on collision. It's for the elements' mean masses, and leaves out electronic stopping.", "values": [{"energy_eV": 100, "area_Å²": {"r²SCAN": 3.35, "LDA": 3.31, "PBE0": 3.36, "ωB97M-V": 3.36, "Hartree–Fock": 3.42, "MP2": 3.35, "CCSD(T)": 3.36, "ZBL": 3.69, "Kr–C": 3.81, "Molière": 4.41}, "formulas'_errors_in_%_of_r²SCAN's_area": {"ZBL": 10.1, "Kr–C": 13.6, "Molière": 31.4}, "nuclear_stopping": {"S on Ge": {"energy_in_the_laboratory_eV": 144, "eV_Å²": {"r²SCAN": 205.0, "ZBL": 226.0}}, "Ge on S": {"energy_in_the_laboratory_eV": 327, "eV_Å²": {"r²SCAN": 465.0, "ZBL": 512.0}}}}, {"energy_eV": 300, "area_Å²": {"r²SCAN": 1.95, "LDA": 1.94, "PBE0": 1.95, "ωB97M-V": 1.95, "Hartree–Fock": 1.97, "MP2": 1.95, "CCSD(T)": 1.95, "ZBL": 2.09, "Kr–C": 2.17, "Molière": 2.57}, "formulas'_errors_in_%_of_r²SCAN's_area": {"ZBL": 7.2, "Kr–C": 11.1, "Molière": 31.7}, "nuclear_stopping": {"S on Ge": {"energy_in_the_laboratory_eV": 432, "eV_Å²": {"r²SCAN": 358.0, "ZBL": 384.0}}, "Ge on S": {"energy_in_the_laboratory_eV": 980, "eV_Å²": {"r²SCAN": 812.0, "ZBL": 871.0}}}}, {"energy_eV": 1000, "area_Å²": {"r²SCAN": 1.0, "LDA": 1.0, "PBE0": 1.0, "ωB97M-V": 1.01, "Hartree–Fock": 1.01, "MP2": 1.01, "CCSD(T)": 1.01, "ZBL": 1.02, "Kr–C": 1.06, "Molière": 1.23}, "formulas'_errors_in_%_of_r²SCAN's_area": {"ZBL": 1.2, "Kr–C": 5.2, "Molière": 22.6}, "nuclear_stopping": {"S on Ge": {"energy_in_the_laboratory_eV": 1441, "eV_Å²": {"r²SCAN": 615.0, "ZBL": 623.0}}, "Ge on S": {"energy_in_the_laboratory_eV": 3265, "eV_Å²": {"r²SCAN": 1390.0, "ZBL": 1410.0}}}}, {"energy_eV": 3000, "area_Å²": {"r²SCAN": 0.475, "LDA": 0.474, "PBE0": 0.475, "ωB97M-V": 0.476, "Hartree–Fock": 0.476, "MP2": 0.476, "CCSD(T)": 0.476, "ZBL": 0.474, "Kr–C": 0.492, "Molière": 0.535}, "formulas'_errors_in_%_of_r²SCAN's_area": {"ZBL": -0.2, "Kr–C": 3.4, "Molière": 12.5}, "nuclear_stopping": {"S on Ge": {"energy_in_the_laboratory_eV": 4324, "eV_Å²": {"r²SCAN": 873.0, "ZBL": 872.0}}, "Ge on S": {"energy_in_the_laboratory_eV": 9796, "eV_Å²": {"r²SCAN": 1980.0, "ZBL": 1970.0}}}}]}, "electronic_states": {"about": "In r²SCAN. The screening is the energy as a share of the bare nuclei's repulsion. The spin is the excess of electrons with one spin over those with the other, or 2S. Where S² is well over S(S + 1), the determinant mixes several spin states, and its spin needn't be the true ground state's. Other methods' spins are given where their lowest configuration's differs. A dipole is positive if the second atom's end is. The next configuration's energy is over the lowest's, and is given only where one that was run lies within 1 eV. It has to differ in its numbers of σ, π, δ or φ electrons, or of doubly filled orbitals.", "values": [{"distance_Å": 0.2, "screening": 0.262, "electrons": "21 σ, 20 π, 7 δ", "spin": 2, "S²": 2.0, "highest_filled_level_eV": -4.03, "dipole_D": -0.03, "starts_tried": 19}, {"distance_Å": 0.25, "screening": 0.203, "electrons": "21 σ, 23 π, 4 δ", "spin": 2, "S²": 2.0, "highest_filled_level_eV": -3.99, "dipole_D": -0.69, "starts_tried": 19}, {"distance_Å": 0.3, "screening": 0.157, "electrons": "20 σ, 24 π, 4 δ", "spin": 0, "S²": 0.0, "highest_filled_level_eV": -3.7, "dipole_D": -6.05, "spin_in_other_methods": {"Hartree–Fock": 2}, "next_configuration_eV": 0.44, "starts_tried": 16}, {"distance_Å": 0.35, "screening": 0.124, "electrons": "21 σ, 23 π, 4 δ", "spin": 2, "S²": 2.01, "highest_filled_level_eV": -3.6, "dipole_D": -3.28, "next_configuration_eV": 0.68, "starts_tried": 20}, {"distance_Å": 0.4, "screening": 0.1, "electrons": "22 σ, 22 π, 4 δ", "spin": 2, "S²": 2.01, "highest_filled_level_eV": -3.9, "dipole_D": -2.33, "starts_tried": 21}, {"distance_Å": 0.45, "screening": 0.0824, "electrons": "22 σ, 22 π, 4 δ", "spin": 2, "S²": 2.01, "highest_filled_level_eV": -3.51, "dipole_D": -2.92, "starts_tried": 16}, {"distance_Å": 0.5, "screening": 0.0686, "electrons": "22 σ, 22 π, 4 δ", "spin": 2, "S²": 2.0, "highest_filled_level_eV": -2.7, "dipole_D": -3.7, "starts_tried": 16}, {"distance_Å": 0.6, "screening": 0.0455, "electrons": "23 σ, 21 π, 4 δ", "spin": 2, "S²": 2.0, "highest_filled_level_eV": -2.56, "dipole_D": -0.51, "next_configuration_eV": 0.27, "starts_tried": 18}, {"distance_Å": 0.7, "screening": 0.0301, "electrons": "24 σ, 20 π, 4 δ", "spin": 0, "S²": 0.0, "highest_filled_level_eV": -3.0, "dipole_D": 0.63, "starts_tried": 13}, {"distance_Å": 0.8, "screening": 0.0207, "electrons": "24 σ, 20 π, 4 δ", "spin": 0, "S²": 0.0, "highest_filled_level_eV": -3.51, "dipole_D": 0.22, "starts_tried": 9}, {"distance_Å": 0.9, "screening": 0.0147, "electrons": "24 σ, 20 π, 4 δ", "spin": 0, "S²": 0.0, "highest_filled_level_eV": -3.88, "dipole_D": -0.24, "starts_tried": 7}, {"distance_Å": 1.0, "screening": 0.0105, "electrons": "24 σ, 20 π, 4 δ", "spin": 0, "S²": 0.0, "highest_filled_level_eV": -4.23, "dipole_D": -0.65, "starts_tried": 7}, {"distance_Å": 1.1, "screening": 0.00744, "electrons": "24 σ, 20 π, 4 δ", "spin": 0, "S²": 0.0, "highest_filled_level_eV": -4.64, "dipole_D": -0.93, "starts_tried": 7}, {"distance_Å": 1.2, "screening": 0.005, "electrons": "24 σ, 20 π, 4 δ", "spin": 0, "S²": 0.0, "highest_filled_level_eV": -5.07, "dipole_D": -1.03, "starts_tried": 6}, {"distance_Å": 1.3, "screening": 0.00309, "electrons": "24 σ, 20 π, 4 δ", "spin": 0, "S²": 0.0, "highest_filled_level_eV": -5.49, "dipole_D": -0.93, "starts_tried": 6}, {"distance_Å": 1.4, "screening": 0.00162, "electrons": "24 σ, 20 π, 4 δ", "spin": 0, "S²": 0.0, "highest_filled_level_eV": -5.87, "dipole_D": -0.68, "starts_tried": 6}, {"distance_Å": 1.5, "screening": 0.000523, "electrons": "24 σ, 20 π, 4 δ", "spin": 0, "S²": 0.0, "highest_filled_level_eV": -6.21, "dipole_D": -0.33, "starts_tried": 6}, {"distance_Å": 1.6, "screening": -0.00027, "electrons": "24 σ, 20 π, 4 δ", "spin": 0, "S²": 0.0, "highest_filled_level_eV": -6.49, "dipole_D": 0.1, "starts_tried": 6}, {"distance_Å": 1.8, "screening": -0.0012, "electrons": "24 σ, 20 π, 4 δ", "spin": 0, "S²": 0.0, "highest_filled_level_eV": -6.92, "dipole_D": 1.04, "starts_tried": 6}]}, "convergence_with_the_basis": [{"distance_Å": 0.35, "r²SCAN_eV": {"double_zeta": 2640.1, "triple_zeta": 2613.4, "quadruple_zeta": 2610.9}, "triple_over_quadruple_in_%": 0.1}, {"distance_Å": 0.7, "r²SCAN_eV": {"double_zeta": 319.5, "triple_zeta": 316.7, "quadruple_zeta": 316.5}, "triple_over_quadruple_in_%": 0.1}, {"distance_Å": 1.2, "r²SCAN_eV": {"double_zeta": 31.03, "triple_zeta": 30.73, "quadruple_zeta": 30.64}, "triple_over_quadruple_in_%": 0.3}, {"distance_Å": 1.5, "r²SCAN_eV": {"double_zeta": 2.677, "triple_zeta": 2.573, "quadruple_zeta": 2.557}, "triple_over_quadruple_in_%": 0.6}], "against_VASP": {"about": "How close VASP's PAW files can come. These are other runs than those above: r²SCAN without spin and with Fermi smearing of 0.3 eV, for the pair and its atoms, so that both codes treat spin and occupations alike. The values are free energies. VASP had its PBE-made files, a cubic box of 11 Å and the stated cutoff. Its error is against PySCF with all electrons, and includes those of its frozen cores, its overlapping spheres, its cutoff and its box, and that of PySCF's basis. The box's reached 3.5% in tests with Cs, at 3 eV. VASP's error is given as a percentage only where the all-electron repulsion is over 3 eV. A null is a run that didn't converge or finish, as VASP's may not where its spheres overlap far.", "values": [{"distance_Å": 0.8, "all_electrons_eV": 190.0, "VASP_eV": {"S and Ge at 400 eV": 169.2, "S and Ge_d at 400 eV": 198.8, "S_h and Ge_sv_GW at 900 eV": 172.8}, "error_in_%": {"S and Ge at 400 eV": -11.0, "S and Ge_d at 400 eV": 4.6, "S_h and Ge_sv_GW at 900 eV": -9.1}}, {"distance_Å": 0.9, "all_electrons_eV": 119.8, "VASP_eV": {"S and Ge at 400 eV": 123.4, "S and Ge_d at 400 eV": 131.0, "S_h and Ge_sv_GW at 900 eV": 109.1}, "error_in_%": {"S and Ge at 400 eV": 2.9, "S and Ge_d at 400 eV": 9.3, "S_h and Ge_sv_GW at 900 eV": -9.0}}, {"distance_Å": 1.0, "all_electrons_eV": 77.31, "VASP_eV": {"S and Ge at 400 eV": 87.12, "S and Ge_d at 400 eV": 86.33, "S_h and Ge_sv_GW at 900 eV": 71.34}, "error_in_%": {"S and Ge at 400 eV": 12.7, "S and Ge_d at 400 eV": 11.7, "S_h and Ge_sv_GW at 900 eV": -7.7}}, {"distance_Å": 1.1, "all_electrons_eV": 49.41, "VASP_eV": {"S and Ge at 400 eV": 58.47, "S and Ge_d at 400 eV": 55.21, "S_h and Ge_sv_GW at 900 eV": 46.71}, "error_in_%": {"S and Ge at 400 eV": 18.3, "S and Ge_d at 400 eV": 11.8, "S_h and Ge_sv_GW at 900 eV": -5.5}}, {"distance_Å": 1.2, "all_electrons_eV": 30.27, "VASP_eV": {"S and Ge at 400 eV": 36.59, "S and Ge_d at 400 eV": 33.32, "S_h and Ge_sv_GW at 900 eV": 29.43}, "error_in_%": {"S and Ge at 400 eV": 20.9, "S and Ge_d at 400 eV": 10.1, "S_h and Ge_sv_GW at 900 eV": -2.8}}, {"distance_Å": 1.3, "all_electrons_eV": 17.04, "VASP_eV": {"S and Ge at 400 eV": 20.82, "S and Ge_d at 400 eV": 18.39, "S_h and Ge_sv_GW at 900 eV": 16.98}, "error_in_%": {"S and Ge at 400 eV": 22.2, "S and Ge_d at 400 eV": 7.9, "S_h and Ge_sv_GW at 900 eV": -0.4}}, {"distance_Å": 1.4, "all_electrons_eV": 8.057, "VASP_eV": {"S and Ge at 400 eV": 10.1, "S and Ge_d at 400 eV": 8.566, "S_h and Ge_sv_GW at 900 eV": 8.151}, "error_in_%": {"S and Ge at 400 eV": 25.3, "S and Ge_d at 400 eV": 6.3, "S_h and Ge_sv_GW at 900 eV": 1.2}}, {"distance_Å": 1.5, "all_electrons_eV": 2.107, "VASP_eV": {"S and Ge at 400 eV": 3.142, "S and Ge_d at 400 eV": 2.254, "S_h and Ge_sv_GW at 900 eV": 2.157}}, {"distance_Å": 1.6, "all_electrons_eV": -1.707, "VASP_eV": {"S and Ge at 400 eV": -1.193, "S and Ge_d at 400 eV": -1.699, "S_h and Ge_sv_GW at 900 eV": -1.703}}, {"distance_Å": 1.8, "all_electrons_eV": -5.379, "VASP_eV": {"S and Ge at 400 eV": -5.257, "S and Ge_d at 400 eV": -5.407, "S_h and Ge_sv_GW at 900 eV": -5.386}}, {"distance_Å": 2.0, "all_electrons_eV": -6.239, "VASP_eV": {"S and Ge at 400 eV": -6.227, "S and Ge_d at 400 eV": -6.252, "S_h and Ge_sv_GW at 900 eV": -6.246}}]}, "run_times": ["a free atom's levels in PySCF, in r²SCAN and then Hartree–Fock, to choose its frozen core, 2 runs (1 atoms): 3 s each on 16 vCPUs (AMD EPYC).", "all-electron runs of a free atom in PySCF: a search of its configurations in r²SCAN, and then LDA, PBE0, ωB97M-V, Hartree–Fock, MP2 and CCSD(T), 2 runs (1 atoms): 11 to 30 s each on 16 vCPUs (AMD EPYC).", "all-electron runs of the pair at each distance in PySCF: a search of its configurations in r²SCAN, and then LDA, PBE0, ωB97M-V, Hartree–Fock, MP2 and CCSD(T) (2 atoms): 2,367 s on 32 vCPUs (AMD EPYC).", "a search of the pair's configurations, in all-electron Hartree–Fock in PySCF (2 atoms): 65 s on 16 vCPUs (AMD EPYC).", "all-electron r²SCAN single points without spin in PySCF, of the pair and its atoms (2 atoms): 52 s on 16 vCPUs (AMD EPYC)."]}